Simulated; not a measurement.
{"formula": "LaCo3Sn2", "space_group": "P6_3/mmc", "property": "optical response and colour of a metal", "method": {"name": "r²SCAN", "program": "dft", "known_error": "In our tests on 21 metals, its reflectance near 633 nm missed the measured one by 4 percentage points in the median, but by 19 to 28 in copper, TiN and AuAl₂, and in an earlier test by 38 in VN."}, "notes": ["The spectrum is that of independent particles, without local fields or spin–orbit coupling. The free electrons' damping isn't calculated, but taken as 0.1 eV. The transitions between bands are smeared by 0.1 eV, and their lifetimes, which would smooth peaks and dips, are left out.", "A reflectance is a flat surface's at normal incidence, and the colour is that of its mirror reflection in daylight. They and ε are means over polarisations. The film is free-standing and has that mean ε, and the sunlight is AM1.5G. The sphere is far smaller than the wavelength, and a value for a range is a mean over photon energy.", "These are the figures of the magnetic order that is given, and can change much with that order. The plasma energy and colour can be far off if the moments are false. r²SCAN misplaces the f levels of La, so the transitions from or to them are unreliable.", "The lowest plasmon is taken as the first energy at which ε₁ rises through zero with an ε₂ under 2, or under 5 if that zero is sharp. The strongest peak of energy loss can lie far higher. Over 8 eV ε₁ often grazes zero, so the plasmon can be many eV wide, and another zero could have counted. Its energy hasn't been tested against measurement.", "The remaining notes are on the crystal's structure and ground state.", "r²SCAN puts the magnetic metals Cr, Fe and Co too low in energy beside many of their compounds, so one that has been made can seem unstable, most of all where that element is among its competing phases.", "r²SCAN can give a metal moments that are too large, or that the real one lacks, and can choose the wrong order."], "caution": "The crystal's structure or ground state is in some doubt; see the notes after the results.", "structure": {"cell": {"a": 4.19, "c": 15.451}, "sites": [["La", "2b", 0, 0, 0.25], ["Co", "2a", 0, 0, 0], ["Co", "4f", "1/3", "2/3", 0.0525], ["Sn", "4f", "1/3", "2/3", 0.6112]], "relaxed_in": "r²SCAN", "starting_structure": "a guess, made by putting other elements into a known structure and scaling its cell"}, "values": {"unscreened_plasma_energy_of_free_electrons_eV": 2.7, "least_unscreened_plasma_energy_over_polarisations_eV": 1.96, "polarisation_of_plasmon_and_onset": "across c", "lowest_plasmon_eV": 13.74, "interband_onset_eV": null, "reflectance_percent": {"450 nm": 44, "550 nm": 48, "633 nm": 49, "650 nm": 52}, "permittivity_at_633_nm": {"ε1": -1.4, "ε2": 13}, "interband_ε2": {"0.5 eV": 60, "0.75 eV": 41, "1 eV": 42, "1.25 eV": 30, "1.5 eV": 24, "2 eV": 13, "3 eV": 11, "5 eV": 7.4}, "plasmonic_quality_−ε1/ε2_at_633_nm": 0.11, "colour_CIELAB": {"L*": 75, "a*": -1, "b*": 4, "C*": 4}, "sunlight_absorbed_by_an_opaque_piece_percent": 44, "daylight_through_a_10_nm_film_percent": 32, "width_of_hyperbolic_range_eV": 0.0, "absorption_of_a_small_sphere_in_water_um2_per_um3": {"400 to 700 nm": 20, "700 to 1350 nm": 5.6}, "mean_interband_ε2_from_800_to_2500_nm": 38}, "ground_state": {"method": "r²SCAN", "program": "dft", "energy_above_hull_meV_per_atom": 184, "magnetic_order": "antiferromagnetic", "kind_of_order_is_decided_in_this_method": false}, "notes_on_the_results": {"notes": ["The free electrons' plasma energy is 2.70 eV (3.0 across c and 2.0 along c). The plasmon is given for light polarised across c, where the crystal conducts best. That polarisation's ε₁ first rises through zero at 0.56 eV, but with an ε₂ of 44 that is too damped to count as a plasmon. The lowest zero that is sharp, or has little loss, is the plasmon at 13.74 eV.", "For light polarised across c, the ε₂ of the transitions between bands is already over 1 at 0.3 eV, the lowest energy that is looked at, so no onset is given. A clear window, in which it stays under 1 just above the plasmon, is looked for only where the plasmon lies under 5 eV.", "The absorption of a small sphere of it in water has no strong, clear peak between 0.5 and 5 eV, but rises to 59 μm² per μm³ by 5 eV. The sphere's plasmon needs ε₁ near −3.5 and a small ε₂.", "From 4.55 eV to 5.22 eV, ε₁ is negative for one polarisation and positive for another, and that is the widest of several such stretches. But to count as hyperbolic it has to be larger in size than ε₂ in both, and no such range is 0.05 eV wide. Within that stretch it comes nearest at 4.84 eV, where ε is 0.57 + 7.2i across c and −0.96 + 8.1i along c.", "The remaining notes are on the crystal's structure and ground state.", "The magnetic order is undecided, since the lowest states are too close to rank with confidence."]}, "run_times": {"this_property": ["r²SCAN single point with independent-particle optics (12 atoms, 576 k-points, 215 bands, k·p interpolation between the k-points, spin-polarised): 9.2 min on 16 vCPUs (Intel Xeon)."]}}